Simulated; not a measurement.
{"formula": "K2Pt(NO2)4Cl2", "space_group": "P2_1/c", "property": "orbital make-up of the electronic states", "method": {"name": "r²SCAN, with Löwdin's projections of the states", "program": "our DFT code", "known_error": "In our tests on 61 crystals, our DFT code and VASP agreed within 0.05 eV on a centre and 1 point on a share nine times in ten, but another choice of orbitals often changes a share by 10 to 60% of itself, and typically moves a centre by 0.1 eV, or by 0.3 for an early metal's d and 0.7 for a metal's p."}, "notes": ["Our DFT code projects the states on free atoms' orbitals, made orthogonal by Löwdin's method, and our own script averages over energy, so counts and shares are approximate.", "A shell's centre is the mean energy of the middle 80% of its filled states, over all its element's atoms, and its marks are the means around their 10% and 90% points. Its count includes its share of the bonds, so a formally empty shell has one too.", "Energies are from the valence-band top, and states are counted down to −12 eV, or −17 for K 3p. A shell may have gaps between its marks, so its centre is a mean and needn't be a level. Weight in a distant band can pull a mark far out, and the centre too.", "The shares of the highest filled and the lowest empty state are means over any states that are degenerate with them. Those within 0.3 eV can differ, since a flatter band nearby can outweigh that state.", "The rest of the states lies in shells that aren't named, such as most elements' outer s, or in no orbital, as between the atoms. Most metals' empty p shells aren't projected on, so their neighbours' counts and shares take in part of that weight.", "These states are calculated without spin–orbit coupling, which would split Pt 5d.", "The remaining notes are on the crystal's structure and ground state.", "A real form can lie above another if it is made at high pressure or temperature. DFT can also misrank two forms, as r²SCAN puts rutile above anatase, and hcp Co above bcc.", "In our tests on compounds of Rh, Ir, Pd, Pt or Au with oxygen or a halogen, the gap in r²SCAN was typically 30 to 50% narrower than HSE06's, which may itself be too wide."], "caution": "Some of these results are doubtful; see the notes after them.", "structure": {"cell": {"a": 7.66, "b": 9.706, "c": 8.693, "beta": 117.67}, "sites": [["K", "4e", 0.3505, 0.0203, 0.7095], ["Pt", "2a", 0, 0, 0], ["N", "4e", 0.1316, -0.0022, 0.2702], ["N", "4e", 0.2006, 0.657, 0.5239], ["Cl", "4e", 0.2318, 0.1643, 0.0168], ["O", "4e", 0.0289, 0.4938, 0.843], ["O", "4e", 0.2026, 0.7412, 0.1066], ["O", "4e", 0.3116, -0.0112, 0.3515], ["O", "4e", 0.3165, 0.64, 0.4649]], "relaxed_in": "r²SCAN", "starting_structure": "a measured one from the Crystallography Open Database"}, "values": {"filled_shells": {"K 3p": {"electrons_per_atom": 6.0, "centre_eV": -11.6, "lower_mark_eV": -11.8, "upper_mark_eV": -11.1}, "Pt 5d": {"electrons_per_atom": 8.2, "centre_eV": -3.5, "lower_mark_eV": -7.5, "upper_mark_eV": -1.2}, "N 2p": {"electrons_per_atom": 2.5, "centre_eV": -7.57, "lower_mark_eV": -10.3, "upper_mark_eV": -5.1}, "Cl 3p": {"electrons_per_atom": 5.5, "centre_eV": -1.78, "lower_mark_eV": -4.4, "upper_mark_eV": -0.6}, "O 2p": {"electrons_per_atom": 4.4, "centre_eV": -3.66, "lower_mark_eV": -8.3, "upper_mark_eV": -0.7}}, "shares_within_0.3_eV_of_the_valence_band_top_percent": {"O 2p": 71, "N 2p": 14, "Cl 3p": 2, "the rest": 13}, "shares_within_0.3_eV_of_the_conduction_band_bottom_percent": {"Cl 3p": 36, "Pt 5d": 36, "O 2p": 9, "N 2p": 7, "the rest": 13}, "shares_of_the_highest_filled_state_percent": {"O 2p": 73, "N 2p": 15, "Cl 3p": 1, "the rest": 12}, "shares_of_the_lowest_empty_state_percent": {"Pt 5d": 37, "Cl 3p": 35, "N 2p": 6, "O 2p": 5, "the rest": 17}}, "ground_state": {"method": "r²SCAN", "program": "our DFT code", "energy_above_hull_meV_per_atom": 29, "magnetic_order": "none"}, "notes_on_the_results": {"notes": ["What a shell has below the lowest energy that is counted, as in the 2s bands of N, O and F, is left out, so its count can be short. That limit may run through a band here, so the marks and centres of N 2p may depend on it.", "The highest energy at which K 3p holds most of the states is −11.53 eV, and the next band begins 0.05 eV above that.", "The remaining notes are on the crystal's structure and ground state.", "The crystal's relaxation moved far from the starting structure.", "Its cell's c ends 8% shorter than in the measured structure from which it began, which is beyond the usual error.", "Started from a learned potential's guess instead, DFT relaxes the crystal into another form, with space group P2_1/c and 16.39 Å³ per atom, which is 17 meV per atom lower.", "Another structure of this formula, one from the Materials Project in space group P2_1/c too but with its atoms arranged differently, lies 17 meV per atom below the crystal."]}, "run_times": {"this_property": ["Our DFT code, r²SCAN single point with density of states (34 atoms, 48 k-points, 384-point k-mesh for the density of states): 92 s on 16 vCPUs (AMD EPYC)."]}}